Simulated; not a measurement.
{"formula": "RbCu2VS4", "space_group": "Ama2", "property": "relaxed structure and ground state", "method": {"name": "BLYP", "program": "dft", "in_general": "The crystal is relaxed with density functional theory in a plane-wave PAW code, using BLYP, a GGA functional, with spin. DFT starts from a learned potential's guess (PET-MAD or PET-OMat) where that lies near the starting structure, and from the starting structure too where the guess goes far. A few collinear magnetic orders are tried wherever a moment survives, and the relaxation keeps the starting symmetry unless such an order lowers it. All this is at 0 K, for perfectly ordered crystals, without zero-point energy, spin–orbit coupling, a Hubbard U or long-range dispersion forces."}, "structure": {"cell": {"a": 7.787, "b": 19.217, "c": 5.553}, "sites": [["Rb", "4b", 0.25, 0.1823, 0], ["Cu", "4a", 0, 0, 0.2546], ["Cu", "4b", 0.25, 0.3974, 0.2411], ["V", "4b", 0.25, 0.3958, 0.7416], ["S", "4b", 0.25, 0.3038, 0.5098], ["S", "4b", 0.25, 0.4925, 0.5132], ["S", "8c", 0.0176, 0.3958, 0.9714]], "relaxed_in": "BLYP", "starting_structure": "a measured one from the Crystallography Open Database", "before_relaxation": {"space_group": "Ama2", "cell": {"a": 7.382, "b": 18.187, "c": 5.413}, "sites": [["Rb", "4b", 0.25, 0.1822, 0], ["Cu", "4a", 0, 0, 0.2703], ["Cu", "4b", 0.25, 0.3943, 0.2479], ["V", "4b", 0.25, 0.3911, 0.7486], ["S", "4b", 0.25, 0.296, 0.5118], ["S", "4b", 0.25, 0.4924, 0.5159], ["S", "8c", 0.0076, 0.3908, 0.9807]]}}, "values": {"volume_Å3_per_atom": 25.97, "density_g_per_cm3": 3.13, "formation_energy_eV_per_atom": -0.922, "band_gap_eV": 1.06, "least_direct_gap_eV": 1.15, "magnetic_order": "none"}, "measured": ["Measured at an unlisted temperature: a = 7.382 Å, b = 18.187 Å and c = 5.413 Å (Tillinski et al., Acta Crystallographica C, 2001; COD 2011900). The relaxed volume is 14.3% larger. In the measured cell, the relaxed fractional coordinates put every atom within 0.15 Å of its measured place."], "notes_on_the_results": {"notes": ["Relaxed RbCu₂VS₄: space group Ama2, 16 atoms in the primitive cell, 25.97 Å³ per atom, 3.13 g/cm³", "Neighbours: Rb has 9 S at 3.59 to 3.90 Å [2 more S at 4.49 Å]. Cu1 and Cu2 have 4 S at 2.34 to 2.37 Å and 2 V at 2.77 to 2.79 Å [CuS₄ tetrahedron, angles 101 to 118°]. V has 4 S (1 at 2.19, 2 at 2.21 and 1 at 2.25 Å) and 4 Cu (1 at 2.77, 1 at 2.78 and 2 at 2.79 Å) [VS₄ tetrahedron]. S1 has 1 V at 2.19 Å, 1 Cu at 2.34 Å (V–S–Cu 76°) and 4 Rb (1 at 3.59, 1 at 3.67 and 2 at 3.90 Å). S2 has 1 V at 2.25 Å, 3 Cu at 2.37 Å and 1 Rb at 3.65 Å. S3 has 1 V at 2.21 Å, 2 Cu at 2.34 and 2.35 Å and 2 Rb at 3.67 and 3.90 Å. The shortest Cu–Cu distance is 3.87 Å.", "Formation energy: −0.922 eV per atom, from bcc Rb (space group Im-3m), fcc Cu (space group Fm-3m), bcc V (space group Im-3m) and orthorhombic S₈ (space group Fddd).", "Magnetism: no moments survive from a start with parallel spins.", "Band gap (BLYP): 1.06 eV, indirect, from the zone-boundary point k = (0, 0.5, 0.5) to Γ. The least direct gap is 1.15 eV, at the zone-boundary point k = (0, 0.5, 0.5). Here k is in the reciprocal axes of the conventional cell."]}, "run_times": {"this_calculation": ["BLYP single point, 2 runs (16 atoms): 23 s (36 k-points, spin-polarised) and 38 s (120 k-points) on 4 vCPUs (Intel Xeon).", "BLYP relaxation (16 atoms, 36 k-points, 6 steps): 30 s on 4 vCPUs (Intel Xeon).", "BLYP single point with band energies, 3 runs (16 atoms, 24 k-points): from 16 s (bands at 6 k-points) to 41 s (bands at 50 k-points) on 4 vCPUs (Intel Xeon), summing to 89 s.", "Together these used 12 vCPU-minutes."]}}